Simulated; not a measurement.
{"title": "Diffusion of Ag through HfN, by Hf vacancies", "series": ["Ag in conducting nitrides, on a metal's site", "Guests in HfN, on the Hf site"], "method": "Plane-wave PAW DFT in our DFT code, in a neutral periodic cell of the ideal crystal, of fixed size, at 0 K, with no zero-point energy or spin–orbit coupling. The learned potential PET-OMat-S 1.0 proposed starting structures, and gives none of the values. r²SCAN relaxed them with quicker settings: a 2×2×2 k-mesh, a smearing of 0.2 eV, coarser grids, larger cores for a host's late metals, and plane waves that fade out around 390 eV. r²SCAN's energies are single points at those structures, on a 6×6×6 mesh (interpolated from a coarser one) with that cutoff at 510 eV and a search for lower electronic and magnetic states, and are extrapolated from a smearing of 0.1 eV to none. PBEsol, RPBE and optB86b-vdW gave single points on the coarse mesh, with spin only where r²SCAN has moments and with those structures stretched to each one's own lattice, and take r²SCAN's correction for the mesh. HSE06 did likewise at r²SCAN's lattice, for r²SCAN's lowest form and highest saddle alone, though a hybrid on so coarse a mesh is unreliable in a conductor.", "search": "The potential found 5 forms and tried 27 paths between them. r²SCAN then made 6 relaxations, screened the saddles that could matter by single points, and made 2 climbing-image elastic bands, from bent starts. No saddle's vibrations were calculated. The search allows one vacancy, within 5.8 Å of the guest, and at most one host atom on a wrong site, so it leaves out clusters of vacancies. This is diffusion through the perfect lattice, while in a real film grain boundaries are often much faster.", "definitions": "The migration barrier is the highest saddle of the lowest path found on which the guest can travel without end, over the defect's lowest form. The pair has to travel as a whole, so the vacancy must also get round the guest, or leave it and come back. A binding energy is positive where the two attract. The activation energies are the highest saddle over the lone guest on its site, with and without the cost of making the vacancy, and hold at low temperature while few guests are paired. But where a vacancy costs less than the binding energy, most guests on these sites are paired in equilibrium, so the one with equilibrium vacancies counts from the pair, and equals the migration barrier. Clusters aren't allowed for. A guest that prefers another sort of site has to pay that difference too. A removed host atom goes to a reservoir at either of two limits. Each is where the host meets that pure element (hexagonal close-packed Hf; N₂ gas) or, if that comes first, where the other element's vacancies cost nothing. Each method has its own limits, which are named as in r²SCAN. These are outer bounds, which ignore antisites, the host's other compounds and any that the guest would form. A relaxation volume is by how much the defect would swell a free crystal, and directions are on the conventional cell's three axes.", "known_errors": "Against measurements, the main method's activation energies with equilibrium vacancies, taken at a pure element's chemical potential or midway between the two and not at these records' narrower limits, were 51% off on average (2.25 eV, and at worst 101% too high, for Mo in MoSi₂) for 10 cases in TiC, ZrC, NbC, NiAl, MoSi₂, TiSi₂, CoSi₂ and TiN, and 9 were too high. That misses our mark for the values. The other functionals erred alike. The cell's size and the search's limits explain a part. The rest, which wasn't tested, is probably that real samples are off stoichiometry, and diffuse by clusters of defects or along boundaries. So diffusion in a real film may be many decades faster. The barrier wasn't checked apart from the other terms. In tests, a final mesh 1.6 times as dense moved 9 barriers by 0.01 eV on average (0.4% of their size, and 0.03 eV at most), and 21 vacancies' formation energies by 0.03 eV on average (1.4% of their size, and 0.13 eV at most). Cells of twice the size moved 14 barriers by 0.09 eV on average (3.0% of their size, and 0.39 eV at most), and 12 vacancies' formation energies by 0.07 eV on average (2.3% of their size, and 0.29 eV at most). VASP in our DFT code's place moved 7 barriers by 0.01 eV on average (0.3% of their size, and 0.02 eV at most), and 4 vacancies' formation energies by 0.01 eV on average (0.3% of their size, and 0.02 eV at most). The search can miss a lower path or form. Of 53 routes that a test searched again, twice as hard and with other potentials, 4 ended with a saddle or a resting form over 0.1 eV lower, and 2 with one that much higher, by up to 23% of the barrier. Binding energies are less sure in proportion. The denser mesh moved 7 of them by 0.03 eV on average (9% of their size, and 0.06 eV at most), and the larger cells moved 10 by 0.04 eV (10%, and 0.14 eV at most).", "host": {"name": "HfN", "structure": "rock salt", "space_group": "Fm-3m (225)", "r²SCAN lattice constants, Å": [4.526, 4.526, 4.526], "r²SCAN bulk modulus, GPa": 282, "supercell": "128 sites, at least 12.8 Å from their images", "formation energy, eV per atom": {"r²SCAN": -1.88, "PBEsol": -1.88, "RPBE": -1.46, "optB86b-vdW": -1.88}, "r²SCAN mean Bader charges, e": {"Hf": 2.02, "N": -2.02}, "r²SCAN chemical potentials, in eV from the pure elements'": {"Hf-rich (where N vacancies cost nothing)": {"Hf": -0.43, "N": -3.33}, "N-rich (where Hf vacancies cost nothing)": {"Hf": -1.31, "N": -2.44}}}, "values": {"migration barrier, eV": {"r²SCAN": 3.64, "PBEsol": 3.66, "RPBE": 3.36, "optB86b-vdW": 3.62, "HSE06": 3.78}, "vacancy's formation energy, eV": {"against pure Hf": {"r²SCAN": 1.31, "PBEsol": 2.24, "RPBE": 1.14, "optB86b-vdW": 1.97}, "Hf-rich (where N vacancies cost nothing)": {"r²SCAN": 0.89, "PBEsol": 1.9, "RPBE": 0.77, "optB86b-vdW": 1.66}, "N-rich (where Hf vacancies cost nothing)": {"r²SCAN": 0.0, "PBEsol": 0.0, "RPBE": 0.0, "optB86b-vdW": 0.0}}, "activation energy with equilibrium vacancies, eV": {"Hf-rich (where N vacancies cost nothing)": {"r²SCAN": 4.55, "PBEsol": 5.55, "RPBE": 4.11, "optB86b-vdW": 5.27}, "N-rich (where Hf vacancies cost nothing)": {"r²SCAN": 3.66, "PBEsol": 3.66, "RPBE": 3.36, "optB86b-vdW": 3.62}}, "binding energy of the lowest pair, eV": {"r²SCAN": -0.02, "PBEsol": 0.01, "RPBE": 0.02, "optB86b-vdW": 0.01}, "activation energy at a fixed concentration of vacancies, eV": {"r²SCAN": 3.66, "PBEsol": 3.65, "RPBE": 3.35, "optB86b-vdW": 3.61}, "r²SCAN binding energy of a pair 5.54 Å apart, eV": -0.02, "the path's highest hop that moves the guest": {"in which": "the guest moves 2.3 Å", "its top over the lowest pair, eV": {"r²SCAN": 0.53, "PBEsol": 0.48, "RPBE": 0.41, "optB86b-vdW": 0.51}}, "directions": "That barrier is for travel in all three dimensions.", "agreement": "r²SCAN, PBEsol, RPBE and optB86b-vdW put the migration barrier from 3.36 to 3.66 eV, a spread of 8% of r²SCAN's value."}, "rates": {"about": "Each is log₁₀ of a rate in s⁻¹, as ν exp(−E/kT) with that functional's energy. ν is 3.2 THz, the frequency in a sine-shaped well of the limiting hop's r²SCAN height, length and mass. That leaves out the entropy and the number of equivalent hops, which can add two or more decades, and an error of 0.1 eV is 0.75 decades at 400 °C.", "one pair's passages over the highest saddle": {"100 °C": {"r²SCAN": -36.7, "PBEsol": -37.0, "RPBE": -32.9, "optB86b-vdW": -36.4}, "400 °C": {"r²SCAN": -14.8, "PBEsol": -14.9, "RPBE": -12.7, "optB86b-vdW": -14.6}, "800 °C": {"r²SCAN": -4.6, "PBEsol": -4.7, "RPBE": -3.3, "optB86b-vdW": -4.5}}}, "the lowest form, in r²SCAN": {"form": "The guest is on a site of Hf, 0.02 Å from its centre. Empty site: Hf (5.5 Å from the guest).", "guest's nearest atoms' distances, Å": {"N": [2.38, 2.4, 2.4, 2.4, 2.4, 2.42]}, "guest's Bader charge, e": 0.46, "guest's Bader volume, Å³": 14.0, "guest's moment, μB": 0.0, "relaxation volume, Å³": 0.6, "atoms around the guest (x y z from it, Å)": "N 0.00 0.01 2.38; N 2.40 0.01 0.00; N 0.00 2.40 0.00; N 0.00 -2.40 -0.02; N -2.40 0.00 -0.02; N -0.01 0.00 -2.41; Hf 0.00 -2.24 2.24; Hf -2.24 0.01 2.24; Hf 2.24 -2.24 -0.02; Hf 2.24 2.24 -0.07; Hf -2.24 2.25 -0.02; Hf 2.24 0.00 -2.26; Hf -2.25 -2.25 -0.02; Hf 0.00 2.25 -2.26; Hf 0.00 -2.25 -2.27; Hf -2.25 0.01 -2.27; Hf 2.25 0.05 2.29; Hf 0.04 2.25 2.29"}, "the highest saddle, in r²SCAN": {"on a hop in which": "an atom of Hf moves 3.05 Å", "that atom's nearest atoms' distances, Å": {"N": [1.98, 2.04, 2.13, 2.37]}, "guest's nearest atoms' distances, Å": {"N": [2.19, 2.23, 2.29, 2.45, 2.61, 2.79], "Hf": [2.66]}, "guest's Bader charge, e": 0.35, "guest's Bader volume, Å³": 13.9, "guest's moment, μB": 0.0, "relaxation volume, Å³": 6.8, "atoms around the guest (x y z from it, Å)": "N -0.28 0.15 -2.17; N 2.20 0.15 0.33; N -0.25 -2.26 0.31; N -0.41 2.38 0.40; N -2.58 0.22 0.30; Hf -1.50 0.98 1.96; N -0.03 -0.06 2.79; Hf 2.05 0.15 -2.00; Hf -0.25 -2.13 -1.98; Hf 2.03 -2.13 0.30; Hf 1.93 2.38 0.36; Hf -0.26 2.40 -1.97; Hf -2.52 0.15 -1.99; Hf -2.48 -2.06 0.34; Hf 2.06 0.17 2.56; Hf -0.25 -2.17 2.56"}, "path": {"about": "Energies here are r²SCAN's with the quicker settings, over form A, which is the lowest with the final ones. These hops can be repeated without end, and each round advances the guest by 1.6 Å along [1 0 1] on average.", "forms": {"A": {"energy, eV": 0.0, "form": "The guest is on a site of Hf, 0.02 Å from its centre. Empty site: Hf (5.5 Å from the guest)."}, "B": {"energy, eV": 0.03, "form": "The guest is on a site of Hf, 0.45 Å from its centre. Empty site: Hf (2.8 Å from the guest)."}}, "hops": [{"from": "B", "to": "B", "in which": "an atom of Hf moves 3.05 Å", "top, eV": 3.61}, {"from": "B", "to": "B", "in which": "the guest moves 2.3 Å", "top, eV": 0.46}]}, "run_times": ["r²SCAN relaxation of the perfect supercell, in our DFT code (128 atoms): 129 s on 16 vCPUs (AMD EPYC).", "r²SCAN single points at the full cutoff, on the fine mesh with a search for lower electronic states, and on the coarse mesh, in our DFT code (128 atoms): 49 s on one H100.", "single points in PBEsol, RPBE, optB86b-vdW, in our DFT code, 4 runs (127 to 128 atoms): 206 to 2,156 s each on 8 vCPUs (AMD EPYC).", "relaxations of a reference crystal or molecule in each functional, in our DFT code, 8 runs (1 to 2 atoms): 8 to 22 s each on 8 vCPUs (AMD EPYC).", "a search for forms and paths with the learned potential PET-OMat-S 1.0, which only proposes structures (127 atoms): 1,030 s on 8 vCPUs (AMD EPYC).", "a stretch of the search for the lowest path, which is many r²SCAN relaxations and elastic bands, in our DFT code (127 atoms): 2,446 s on 16 vCPUs (AMD EPYC).", "r²SCAN single points at the full cutoff, on the fine mesh with a search for lower electronic states, and on the coarse mesh, in our DFT code, 6 runs (127 to 128 atoms): 830 to 1,943 s each on 32 vCPUs (AMD EPYC 9755, Intel Xeon).", "single points in HSE06, in our DFT code (127 atoms): 88 s on one H200.", "a search for single sites' forms with the learned potential PET-OMat-S 1.0, which only proposes structures, 2 runs (127 to 128 atoms): 146 to 274 s each on 4 vCPUs (AMD EPYC, Intel Xeon).", "r²SCAN relaxations of one site, in our DFT code, 2 runs (127 to 128 atoms): 121 to 266 s each on 8 vCPUs (AMD EPYC)."]}